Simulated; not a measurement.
{"formula": "LaF3", "space_group": "P-3c1", "property": "barrier to an ion's migration", "of": {"ion": "F", "charge": -1, "mechanism": "interstitial", "path": "the easiest"}, "method": {"name": "r²SCAN in a supercell, on paths from nudged elastic bands in the learned potential PET-MAD", "program": "The DFT code, with UPET 0.3.1 and ASE 3.30 for the paths", "known_error": "For insulators' own interstitials we have compared only four barriers with measurements, and plain r²SCAN was 0.2 to 0.4 eV too low for F in three fluorites, and 0.06 for Ag in AgBr."}, "notes": ["The barrier is the least energy, above the lowest form of one isolated interstitial, at which the hops that were found join into an endless path. The energy to make the interstitial, its binding to other defects, and zero-point motion are left out.", "The supercell has 72 atoms and repeats every 10.3 Å, with the crystal's lattice held. The interstitial is made by adding F⁻, against a uniform background charge, so no polaron goes with it.", "The potential's own figures, the hops' lengths and the size corrections come from structures that the learned potential PET-MAD relaxed and DFT didn't. The potential was trained on r²SCAN, and has no notion of charge.", "Each energy has its own size correction, for the strain between the defect and its periodic copies, which the potential finds in a cell of 288 atoms.", "An element's sites are numbered in the order in which the structure lists them.", "The search follows a limited number of forms and hops, and can miss a lower path.", "Fixed settings of the search for hops, unless a run says otherwise: BFGS relaxes the defect's forms to 0.015 eV/Å or for 150 steps, whichever comes first. Each hop is first relaxed halfway along, in up to 5 of the roomiest ways past the atoms in between. Only hops that may bear on a barrier, and a few more, get a band, by one of those ways. Another way gets one only if its middle lies below that band's top, so a lower way can be missed. A band starts with 5 to 9 images between its ends, and has springs of 1 eV/Å² and the improved tangent. FIRE moves it to 0.3 eV/Å or for 25 steps, and then, with its top image climbing and looser limits for the others, to 0.04 eV/Å or for 80 steps. A band that passes a resting place is split there. A top image that hasn't settled is then moved on its own, by BFGS. A hop is given up if its ends relax to other places, if over 0.12 eV/Å is left on its top image, or if an atom jumps over 2.2 Å between images. In a larger cell BFGS relaxes each form and saddle to 0.01 eV/Å or for 110 steps, with a saddle kept from moving along its unstable mode, or along its band if none is found. It counts as lost there if its fastest atom's distance to one of its 4 nearest neighbours changes by over 0.3 Å. Any band still running 120 minutes into the search is stopped, and so is any relaxation at 180 minutes.", "Fixed settings of the denser bands in PET-MAD: up to 12 hops that still have no saddle, and may decide the easiest path or the barrier that was asked for, get such bands from two starts, and keep the lower. Those have 7 to 35 images between their ends, whatever number the run has set, and springs of 5 eV/Å². FIRE moves them whole for up to 250 steps, and only then do their top images climb, by BFGS. They are given up 220 minutes into the search, and in this potential the search's other two limits on time are 180 minutes longer than usual.", "Fixed settings of DFT's correction of a hop: it takes up to 10 quasi-Newton steps, which start from the potential's force constants and move no atom over 0.2 Å. They end once the next is predicted to change the energy by under 0.02 eV, or 0.06 after the last that is allowed, and that change is added. A saddle whose first forces reach 0.15 eV/Å (rms) is also tested by a step off it, if any step is left.", "The remaining notes are on the crystal's structure and ground state.", "The gap of a halide in r²SCAN is typically 25 to 35% too narrow, by our tests."], "values": {"barrier_eV": 0.08, "path_crosses_the_crystal": "in the ab plane", "hops_calculated_in_DFT": [{"between": "form A and form B", "atoms_move_by_Å": [1.11, 1.09], "saddle_above_the_lowest_form_eV": 0.07}, {"between": "form A and form A", "atoms_move_in_step": false, "atoms_move_by_Å": [1.7, 1.45, 1.45, 0.77, 0.77], "saddle_above_the_lowest_form_eV": 0.08}], "energy_above_the_lowest_form_eV": {"form C": 0.0, "form D": 0.03, "form E": 0.04, "form A": 0.05, "form B": 0.06}, "neighbours_of_the_ion_that_moves_farthest": {"at_the_limiting_saddle": "2 La at 2.48 Å and 7 F at 2.39 to 2.74 Å", "nearest_other_atom_there": "La at 2.93 Å", "nearest_La_there_had_they_not_moved": "2.51 to 2.57 Å"}, "size_correction_in_the_barrier_eV": 0.02, "by_the_learned_potential_alone": {"barrier_eV": 0.07, "energies_along_the_limiting_hop_without_size_correction_eV": [0.0, 0.02, 0.07, 0.05, 0.07, 0.07, 0.04, 0.02, 0.0], "limiting_hop_bows_by_Å": 0.5}}, "structure": {"cell": {"a": 7.184, "c": 7.35}, "sites": [["La", "6f", 0.3419, 0, 0.25], ["F", "2a", 0, 0, 0.25], ["F", "4d", "1/3", "2/3", 0.1828], ["F", "12g", 0.0562, 0.3678, 0.9187]], "relaxed_in": "r²SCAN", "starting_structure": "a measured one from the Crystallography Open Database"}, "ground_state": {"method": "r²SCAN", "program": "dft", "energy_above_hull_meV_per_atom": 0, "magnetic_order": "none"}, "notes_on_the_results": {"notes": ["As the potential relaxes it, without DFT, the interstitial can rest in several forms. Form A is spread out, with 3 F atoms off their sites in place of 2, whose sites span 2.76 Å. Form B, which is 0.05 eV higher, is a pair of F atoms 2.34 Å apart, in place of one on a site of F1. Form C, which is 0.01 eV lower, is at (0.67, 0.33, 0.09), with 3 La at 2.57 Å and 4 F at 2.34 to 2.56 Å. Form D, which is 0.01 eV lower, is a pair of F atoms 2.36 Å apart, in place of one on a site of F3. Form E, which is 0.01 eV higher, is spread out, with 3 F atoms off their sites in place of 2, whose sites span 2.84 Å.", "On the potential's interstitial and saddle, r²SCAN found forces of 0.10 eV/Å (rms). Relaxing them in r²SCAN moved atoms by up to 0.05 Å. That took 1 step for the interstitial and 1 step for the saddle.", "Of 55 candidate hops, the potential has a finished band for 25. The search dropped 24 of the 55 beforehand, for lying over about 5 eV halfway or for sliding to another resting place. With no correction for the cell's size, it has the limiting hop's top at 0.07 eV. The lowest hops that this calculation left to the potential are one from form C to form E, in which 2 atoms move, but not in step, by 1.06 and 0.77 Å, with its top at 0.07 eV; one from form C to form D, in which 2 atoms move together, by 1.20 and 0.85 Å, at 0.09 eV; one from form C to form C, in which 2 atoms move together, by 2.02 and 1.66 Å, at 0.15 eV. Those with no finished band include one from form D to form E, of 0.77 Å along c, whose roughly relaxed middle lies at 0.09 eV.", "No barrier is given for all three directions, since the search in the learned potential failed to reach the saddle of a hop that may decide the barrier, and a second search, in PET-OMat, gave no sound path either.", "In the supercell the potential has 0.07 eV for the saddle that limits its own easiest path, and on the same structures, with no atom moved, a second potential, PET-OMat, has 0.06 eV."]}, "run_times": {"this_property": ["The learned potential PET-MAD, relaxations and nudged elastic bands for an interstitial's hops, then single points of the smaller cell in PET-OMat (73 atoms, at least 25 paths, minima and saddles relaxed again with 289 atoms): 35 min on 16 vCPUs (AMD EPYC).", "The learned potential PET-MAD, finite-difference Hessian to precondition DFT's steps, 7 runs (73 atoms): 49 to 61 s each on 4 vCPUs (AMD EPYC), summing to 6.7 min.", "r²SCAN single point, 14 runs (73 atoms, 1 k-point, charged cell): 11 to 21 s each on 4 vCPUs, summing to 3.8 min.", "Together these used 10 vCPU-hours."]}}